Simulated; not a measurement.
{"material": "amorphous SiO₂/largely crystalline HfO₂ with an oxide layer of 75% Rb and 25% Ge", "family": "dipole layers between amorphous silica and largely crystalline hafnia", "design": {"dopant": "Rb", "codopant": "Ge", "share": 25}, "added_cations_1e14_per_cm2": {"Ge": 1.81, "Rb": 5.44}, "method": "Learned potentials made this structure. NEP89 quenched the two films, and PET-MAD relaxed them, and then, with every mass set to 25 u, melted the middle of the stack at 5000 K, held it at 3200 K for 4.5 ps, cooled it to 1400 K in 9 ps and then to 100 K, and relaxed it. r²SCAN at 500 eV (PAW, Γ point, dipole correction) then relaxed it for up to 12 steps, towards 0.12 eV/Å. Atoms tagged 0 stayed where the potentials put them, and those tagged 2 moved as one body. The undoped stacks' and crystalline oxides' values were calculated beforehand in the DFT code, with the same PAW files. A threshold shift is the vacuum step of a blank, which is the same stack with a layer of HfO₂, less this stack's.", "check_against_measurements": "This method missed its check: for six elements, differences between mean shifts were 0.32 V off, where 0.25 was allowed and predicting no change gives 0.44. That supports a large change's direction, and not its size. The other quantities are unchecked. No measured shift was compared for Ge. No measured shift was compared for Rb.", "limits": "There is no silicon channel, gate metal or fixed charge, and the layer was put at the interface by hand. The potentials have no explicit long-range electrostatics. PET-MAD's energies favour large dipoles more than r²SCAN's do, so it probably exaggerates differences between layers. The slab's free faces can set its gap. The melt's height is fixed by an assumed volume for each oxide, which the added thickness mostly repeats.", "note": "This is one small glass. Its step scatters from glass to glass by 0.6 to 1.2 V, depending on the layer, so only the mean of many is a prediction. A state's shares are as the DFT code divides it among the atoms, and another division would give other shares.", "zero_of_the_shifts": "The blank only adds HfO₂ to HfO₂, which should shift nothing, yet its vacuum step lies 0.26 ± 0.05 V from that of the stack with no layer, for an unknown cause. So the zero of these shifts is unsure by about that much, and those from the blank were mostly more negative than the measured ones.", "threshold_shift_of_all_cells_V": {"mean": -1.638, "standard_error": 0.102, "cells": 123, "mean_from_the_stack_with_no_layer": -1.373}, "r2SCAN": {"vacuum_step_hafnia_less_silica_eV": 1.963, "slab_gap_eV": 1.87, "highest_filled_state_shares": {"Si": 0.0, "O": 0.92, "Hf": 0.06, "Rb": 0.02, "Ge": 0.0}, "lowest_empty_state_shares": {"Si": 0.3, "O": 0.65, "Hf": 0.0, "Rb": 0.06, "Ge": 0.0}, "threshold_shift_V": -3.471, "largest_force_left_eV_per_angstrom": 0.116, "dopants": {"Ge": {"effective_coordination_number": 4.3, "oxygen_bond_angstrom": 1.781, "share_of_its_oxygens_on_Si": 0.12, "share_of_its_oxygens_on_Hf": 0.88}, "Rb": {"effective_coordination_number": 4.76, "oxygen_bond_angstrom": 2.88, "share_of_its_oxygens_on_Si": 0.7, "share_of_its_oxygens_on_Hf": 0.44}}, "Si_O_Si_bridges": 43, "oxygens_on_one_Si": 10, "O_O_bonds": 0}, "structure_from_the_learned_potentials": {"cell_angstrom": [10.5, 10.5, 29.0], "elements": "Si O O O O O O Si O Si O O Si O Si Si O O O O O O O Si O Si Si Si O Si O O Si O Si O O O Si Si O O O O O O Si Si O O O O O O Si Si O O O O O Si Si O O O O Si O Si O Si O Hf Hf O Hf Hf Hf O O Hf Hf O O Hf Hf O Hf O O O O O O O Hf O Hf Hf O O O Hf O O O O O O Hf O O Hf O O O Hf O O O Hf O O O Hf O Hf O O O O O O O Hf Hf O Hf Hf O O O O Rb Ge O O O Rb Rb Rb O Rb O Ge Rb O O", "tags": "000101010101000101100110101010011100000101101001111000110010110010111110122221212221221211212122211112212211221111111222222112211121212112212111111111111111111", "positions_angstrom": [[4.192, 7.309, 6.143], [10.113, 2.678, 6.819], [5.676, 0.878, 5.021], [3.198, 2.521, 10.799], [7.445, 2.252, 6.526], [4.86, 7.1, 12.067], [2.158, 2.069, 6.297], [5.943, 8.214, 11.483], [2.629, 6.923, 5.915], [1.27, 4.262, 15.365], [1.363, 6.406, 8.243], [2.41, 6.105, 10.831], [7.486, 5.762, 8.477], [6.693, 7.176, 8.364], [5.198, 10.013, 5.84], [7.874, 0.402, 9.482], [8.448, 8.192, 6.276], [7.891, 5.468, 10.054], [1.656, 8.486, 9.934], [10.499, 6.681, 5.876], [5.989, 3.708, 5.153], [5.659, 2.008, 11.68], [9.513, 9.149, 18.664], [3.377, 1.341, 7.093], [3.503, 0.731, 15.417], [1.363, 6.176, 6.615], [3.467, 2.357, 15.078], [5.959, 2.256, 5.903], [5.918, 9.757, 12.102], [1.162, 3.162, 6.979], [6.44, 9.789, 6.861], [9.126, 5.946, 12.51], [1.298, 6.977, 9.84], [8.006, 0.591, 11.126], [8.837, 1.728, 7.123], [5.156, 6.067, 5.783], [8.263, 9.516, 8.679], [6.666, 4.734, 7.523], [5.213, 7.354, 8.981], [9.959, 6.093, 13.945], [4.788, 8.552, 5.236], [4.392, 4.517, 11.904], [4.781, 5.978, 9.72], [4.737, 2.256, 7.003], [6.235, 0.517, 9.581], [1.644, 3.34, 8.534], [6.424, 5.077, 5.929], [6.308, 0.609, 11.228], [4.19, 3.137, 16.25], [4.071, 2.453, 13.523], [0.533, 7.289, 14.172], [8.926, 6.031, 7.794], [8.643, 1.626, 8.731], [3.774, 10.405, 6.509], [4.262, 2.878, 11.975], [8.714, 6.541, 11.055], [4.245, 7.67, 7.74], [7.83, 5.786, 5.428], [5.305, 8.546, 10.026], [1.404, 4.589, 6.292], [3.021, 10.169, 17.938], [2.911, 10.006, 16.315], [8.938, 6.659, 6.283], [8.978, 0.225, 6.511], [1.962, 2.894, 14.768], [2.813, 1.052, 8.59], [10.177, 6.775, 10.358], [2.055, 2.101, 9.646], [0.828, 1.464, 10.365], [4.01, 5.922, 11.168], [7.51, 7.673, 11.368], [8.029, 9.513, 7.069], [4.175, 1.72, 20.122], [9.418, 1.524, 23.553], [4.17, 9.357, 22.452], [0.671, 7.918, 23.976], [5.919, 1.522, 23.553], [1.789, 7.494, 15.874], [9.418, 6.773, 23.552], [4.114, 9.624, 20.271], [2.42, 8.24, 22.159], [7.668, 9.36, 22.455], [2.419, 6.77, 23.549], [4.166, 4.39, 20.293], [0.666, 5.477, 23.918], [0.669, 4.106, 22.45], [9.145, 5.578, 19.854], [7.664, 5.48, 23.925], [0.638, 3.116, 18.6], [7.862, 8.594, 16.565], [7.67, 2.672, 23.979], [5.774, 7.172, 18.278], [5.919, 2.992, 22.163], [2.388, 2.06, 18.314], [7.67, 7.921, 23.979], [4.168, 7.918, 23.978], [7.668, 4.11, 22.453], [1.475, 9.584, 15.713], [7.468, 8.339, 18.709], [5.941, 0.599, 19.827], [7.61, 9.66, 20.316], [2.419, 2.99, 22.158], [4.167, 2.669, 23.977], [4.187, 8.428, 18.604], [7.664, 0.231, 23.927], [9.407, 0.271, 21.968], [5.892, 9.67, 18.366], [7.555, 6.938, 20.209], [0.671, 2.668, 23.977], [2.414, 0.266, 21.967], [2.328, 5.77, 19.848], [8.476, 6.509, 18.021], [2.239, 5.57, 15.531], [4.14, 3.154, 18.5], [0.394, 6.817, 19.814], [4.012, 6.924, 19.993], [2.505, 4.594, 18.34], [0.67, 9.356, 22.451], [9.418, 8.245, 22.164], [5.914, 0.27, 21.967], [0.666, 0.228, 23.92], [4.169, 4.108, 22.45], [2.416, 5.516, 21.966], [7.773, 1.595, 19.735], [5.745, 1.863, 18.234], [5.919, 6.77, 23.552], [5.913, 5.519, 21.966], [5.838, 5.73, 19.84], [9.88, 1.533, 18.134], [5.884, 4.427, 18.273], [4.169, 0.227, 23.923], [0.183, 4.652, 14.151], [5.92, 8.243, 22.164], [0.118, 7.487, 16.963], [9.407, 5.52, 21.966], [7.513, 3.058, 18.2], [9.504, 0.496, 19.766], [9.419, 2.994, 22.164], [2.419, 1.521, 23.55], [2.486, 0.647, 19.817], [4.169, 5.476, 23.922], [0.689, 4.384, 20.315], [7.506, 4.39, 20.36], [0.707, 1.606, 20.236], [9.543, 3.184, 11.272], [0.56, 8.264, 18.847], [7.712, 2.708, 16.385], [2.185, 7.64, 18.197], [3.687, 8.521, 16.182], [9.944, 1.32, 15.57], [5.734, 5.458, 15.707], [6.353, 0.408, 15.875], [8.751, 6.289, 15.043], [1.445, 9.882, 12.192], [1.008, 9.524, 20.085], [8.92, 7.242, 16.504], [1.115, 9.509, 7.592], [9.288, 4.078, 18.584], [0.516, 3.785, 16.664]]}, "structure_after_r2SCAN": {"cell_angstrom": [10.5, 10.5, 29.0], "elements": "Si O O O O O O Si O Si O O Si O Si Si O O O O O O O Si O Si Si Si O Si O O Si O Si O O O Si Si O O O O O O Si Si O O O O O O Si Si O O O O O Si Si O O O O Si O Si O Si O Hf Hf O Hf Hf Hf O O Hf Hf O O Hf Hf O Hf O O O O O O O Hf O Hf Hf O O O Hf O O O O O O Hf O O Hf O O O Hf O O O Hf O O O Hf O Hf O O O O O O O Hf Hf O Hf Hf O O O O Rb Ge O O O Rb Rb Rb O Rb O Ge Rb O O", "tags": "000101010101000101100110101010011100000101101001111000110010110010111110122221212221221211212122211112212211221111111222222112211121212112212111111111111111111", "positions_angstrom": [[4.192, 7.309, 6.143], [10.113, 2.678, 6.819], [5.676, 0.878, 5.021], [3.103, 2.546, 10.734], [7.445, 2.252, 6.526], [4.83, 7.076, 12.029], [2.158, 2.069, 6.297], [5.9, 8.207, 11.456], [2.629, 6.923, 5.915], [0.584, 4.017, 15.156], [1.363, 6.406, 8.243], [2.385, 6.042, 10.805], [7.486, 5.762, 8.477], [6.693, 7.176, 8.364], [5.198, 10.013, 5.84], [7.862, 0.414, 9.492], [8.448, 8.192, 6.276], [7.805, 5.387, 9.997], [1.552, 8.429, 10.04], [10.499, 6.681, 5.876], [5.989, 3.708, 5.153], [5.52, 1.948, 11.714], [8.538, 9.006, 18.348], [3.377, 1.341, 7.093], [2.696, 0.598, 15.068], [1.363, 6.176, 6.615], [2.769, 2.232, 14.806], [5.959, 2.256, 5.903], [5.884, 9.739, 12.084], [1.162, 3.162, 6.979], [6.44, 9.789, 6.861], [8.701, 5.721, 12.34], [1.241, 6.915, 9.878], [7.961, 0.593, 11.14], [8.837, 1.728, 7.123], [5.156, 6.067, 5.783], [8.263, 9.516, 8.679], [6.666, 4.734, 7.523], [5.213, 7.354, 8.981], [9.332, 5.937, 13.827], [4.788, 8.552, 5.236], [4.342, 4.473, 11.883], [4.766, 5.975, 9.703], [4.737, 2.256, 7.003], [6.22, 0.536, 9.573], [1.644, 3.34, 8.534], [6.424, 5.077, 5.929], [6.252, 0.604, 11.231], [3.29, 3.019, 16.055], [3.706, 2.37, 13.424], [-0.101, 7.128, 13.943], [8.926, 6.031, 7.794], [8.643, 1.626, 8.731], [3.774, 10.405, 6.509], [4.12, 2.839, 11.953], [8.594, 6.479, 10.965], [4.245, 7.67, 7.74], [7.83, 5.786, 5.428], [5.245, 8.559, 10.007], [1.404, 4.589, 6.292], [2.126, 10.036, 17.607], [2.075, 9.886, 15.995], [8.938, 6.659, 6.283], [8.978, 0.225, 6.511], [1.352, 2.834, 14.265], [2.813, 1.052, 8.59], [10.112, 6.67, 10.367], [1.997, 2.077, 9.617], [0.749, 1.377, 10.234], [3.989, 5.887, 11.148], [7.462, 7.697, 11.227], [8.029, 9.513, 7.069], [3.222, 1.557, 19.836], [8.435, 1.354, 23.232], [3.187, 9.187, 22.13], [-0.312, 7.748, 23.655], [4.936, 1.352, 23.232], [1.037, 7.336, 15.696], [8.435, 6.603, 23.23], [3.156, 9.463, 19.948], [1.437, 8.071, 21.838], [6.684, 9.19, 22.134], [1.436, 6.6, 23.228], [3.196, 4.237, 19.977], [-0.318, 5.308, 23.597], [-0.314, 3.937, 22.129], [8.206, 5.415, 19.528], [6.681, 5.31, 23.604], [-0.332, 2.919, 18.334], [6.923, 8.473, 16.194], [6.687, 2.502, 23.658], [4.837, 6.998, 17.95], [4.936, 2.823, 21.842], [1.443, 1.887, 18.048], [6.687, 7.752, 23.658], [3.185, 7.748, 23.656], [6.684, 3.94, 22.132], [0.674, 9.446, 15.335], [6.51, 8.177, 18.391], [4.972, 0.428, 19.529], [6.64, 9.491, 19.99], [1.436, 2.82, 21.837], [3.184, 2.499, 23.656], [3.268, 8.263, 18.304], [6.681, 0.061, 23.606], [8.424, 0.101, 21.647], [4.95, 9.51, 18.042], [6.605, 6.772, 19.867], [-0.312, 2.499, 23.656], [1.431, 0.096, 21.646], [1.371, 5.606, 19.551], [7.579, 6.398, 17.673], [1.43, 5.389, 15.413], [3.199, 2.984, 18.249], [-0.558, 6.665, 19.445], [3.06, 6.759, 19.667], [1.515, 4.416, 18.061], [-0.314, 9.187, 22.13], [8.434, 8.075, 21.842], [4.931, 0.1, 21.646], [-0.318, 0.058, 23.599], [3.186, 3.938, 22.129], [1.432, 5.346, 21.645], [6.784, 1.443, 19.518], [4.816, 1.695, 17.944], [4.936, 6.6, 23.231], [4.93, 5.349, 21.644], [4.887, 5.565, 19.528], [8.753, 1.428, 17.845], [4.964, 4.249, 17.996], [3.186, 0.057, 23.602], [-0.55, 4.463, 14.034], [4.937, 8.073, 21.843], [-0.758, 7.48, 16.633], [8.423, 5.35, 21.645], [6.613, 2.87, 17.927], [8.486, 0.327, 19.476], [8.435, 2.824, 21.842], [1.436, 1.351, 23.229], [1.533, 0.481, 19.521], [3.185, 5.306, 23.601], [-0.308, 4.23, 19.999], [6.583, 4.218, 20.01], [-0.289, 1.428, 19.886], [9.657, 3.06, 11.646], [-0.397, 8.125, 18.498], [6.714, 2.646, 16.059], [1.279, 7.498, 17.863], [2.87, 8.405, 15.872], [8.937, 1.118, 15.303], [5.181, 5.09, 15.441], [5.486, 0.256, 15.598], [8.024, 6.205, 14.754], [1.04, 9.783, 12.369], [0.073, 9.357, 19.723], [8.051, 7.188, 16.207], [0.998, 9.601, 7.856], [8.384, 3.994, 18.16], [-0.197, 3.289, 16.307]]}, "run_times": ["melt and quench of 2 cells with the learned potential PET-MAD, 64 runs (159 atoms): 2,054 to 6,371 s each on 4 vCPUs (AMD EPYC, Intel Xeon).", "r²SCAN relaxation, 125 runs (159 atoms): 105 to 773 s each on 16 vCPUs (AMD EPYC, Intel Xeon).", "HSE06 single point, 4 runs (159 atoms): 440 to 1,208 s each on 16 vCPUs (AMD EPYC, Intel Xeon)."]}